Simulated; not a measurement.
{"fragment": "HI", "formula": "HI", "covered_by": "Cl*, 6 in the cell, or 4.8 a nm²", "face": "tetragonal WSi₂(112)", "about": "Part of a network of reactions for the thermal atomic layer deposition of WSi2 on itself. The slab was cut from the crystal at rev-vdW-DF2's lattice (a = 3.226, c = 7.858 Å), and is 8.4 Å thick, with its lowest 57% of atoms held and Si outermost. In rev-vdW-DF2 it had the lowest surface energy of 19 endings of 9 low-index faces that aren't polar, each in its smallest cell, at chemical potentials midway between those of the film's equilibria with its two neighbouring solids. In rev-vdW-DF2's tests of this slab with Cl, CO and an adatom, a finer k-mesh than the energies' moved an energy of adsorption by up to 0.005 eV (0.3%), a wider cell (where the site was the same) by 0.04 eV (2.4%), and more held layers by 0.09 eV (5.5%), where the percentages are of those energies' mean size. Its outer atoms shift off their symmetric places, in patterns that lie within 0.02 eV a cell of one another. The film is taken to be this form of the crystal, though it may grow in another, or be amorphous.", "method": "Plane-wave PAW DFT in our DFT code. rev-vdW-DF2 made the structures and vibrations, from starts that learned potentials proposed, and r²SCAN+rVV10, optB88-vdW and RPBE are single points on those structures. optB88-vdW is close kin to rev-vdW-DF2, so their agreement shows little. RPBE has no dispersion, so it binds large fragments too weakly, to the slab and to each other. A star marks what is adsorbed. Energies are electronic, with no zero-point energy unless they say so. PET-MAD ran with D3 dispersion. The slab is W24Si60, with its lowest 48 atoms held, in a cell of 1.24 nm² by 25 Å, with a dipole correction. Its k-mesh is 2×2 shifted for structures and 3×3 for energies, which are extrapolated from a Gaussian smearing of 0.2 eV. Each energy had a search for lower electronic states. rev-vdW-DF2's also tested for a magnet, and the other methods have spin only where it found one. In a bond or a structure the slab's atoms are marked (s) and the layer's (l), and z is from the slab's highest atom under the layer alone. Atoms count as bonded within 1.22 times the sum of their covalent radii plus 0.1 Å, and hollows of different stacking aren't told apart. Wavenumbers are with the slab held still, so by the reduced mass the stretch of a bond to one of its atoms is too low, by up to about half where that atom is much the lighter. The layer is held still too, so the stretch of a heavy atom's bond to one of its light atoms can be several times too low. The layer's copies are spectators, and whatever the equation names is added to them. Every structure has that same count, which stay whole on the slab but are arranged anew, and its energy is taken against the layer alone, as its own search arranged it, which needn't be the lowest way. What is added can squeeze the spectators into the rest of a small cell, which can cost more than on a wide face at this coverage. Only a metal atom that is added, bare or in a complex, may bond to spectators, and not if one of its ligands is their like. Any other bond to one counts as another species, and so as another step. Whether such a layer would form, or last at a process's temperature, isn't tested here.", "the_layer_alone_in_rev-vdW-DF2": {"copies_by_their_bonds": {"Cl to 1 Si": 6}}, "known_errors": ["Against 9 binding energies of H, O and small molecules on Ru, Rh and Ir, derived from measurements, the mean absolute error was 0.33 eV (29% of the mean size) in rev-vdW-DF2, 0.49 (43%) in r²SCAN+rVV10, 0.33 (29%) in optB88-vdW and 0.29 (25%) in RPBE. In rev-vdW-DF2, all of them were too strong. RPBE's error is mostly that of NH₃ and two alkanes, which it binds too weakly or not at all. In rev-vdW-DF2, 7 differences between them of over 0.2 eV (0.61 on average) were 25% off, and 100% had the right sign. So rev-vdW-DF2 missed our pass mark (0.2 eV and 25%, with differences under 50% off and 85% right in sign). Trends between faces are barely tested. No measured case had a halogen, a precursor or a large ligand, or was on Mo or a compound.", "That check is of clean faces. Among spectators only two values were checked, water's binding among O on Ru and CO's barrier to burning among O on Rh (with 0.44 of a layer, against the measured 0.5), and the mean absolute error was 0.18 eV (20% of the mean size) in rev-vdW-DF2, 0.33 (37%) in r²SCAN+rVV10, 0.18 (21%) in optB88-vdW and 0.27 (30%) in RPBE. These are too few for a pass.", "A lower arrangement may exist. A fragment that is no step's reactant has seldom had such a start.", "Of 161 random states and tops on covered faces, a search twice as long from another seed found one lower by over 0.1 eV for 29 (18%), by 1.12 eV at most, and only a higher one for 25. It found one for 1 of the 2 that had none.", "In 14 random cases with no spin in the narrower cells, VASP's r²SCAN+rVV10 gave the saddles' heights over their two ends within 0.008 eV of this program's on average (1.0% of their mean size), and 0.04 eV at worst."], "search": "The learned potential PET-MAD relaxed 68 starts, and then 32 changes to the lowest. Some were set aside, as it broke up (10 starts); a spectator rose out of contact with the slab (5 starts); it bonded to a spectator (2 starts). Another learned potential relaxed the lowest again. DFT relaxed 5 of the proposed structures.", "reaction": "HI(g) → HI*", "its_energy_eV": {"covered": {"rev-vdW-DF2": -0.18, "r²SCAN+rVV10": -0.18, "optB88-vdW": -0.24, "RPBE": 0.49, "range": "0.73 eV, 268% of their mean size (0.06 eV without RPBE)", "signs": "differ, but only by RPBE's"}, "clean": {"rev-vdW-DF2": -0.34, "r²SCAN+rVV10": -0.36, "optB88-vdW": -0.37, "RPBE": 0.03}}, "rise_from_the_clean_face_eV": {"rev-vdW-DF2": 0.16, "r²SCAN+rVV10": 0.17, "optB88-vdW": 0.13, "RPBE": 0.45, "range": "0.32 eV, 141% of their mean size (0.04 eV without RPBE)", "signs": "agree"}, "in_rev-vdW-DF2": {"bonded": "no bond to the slab", "bonded_on_the_clean_face": "no bond to the slab", "bonds_to_the_slab_Å": "none, and the nearest contact is 3.47 Å", "own_bonds_Å": {"I1–H2": 1.64}, "bader_charge_e": 0.06, "bader_charges_e": {"I1": 0.09, "H2": -0.02}, "work_function_eV": {"the_layer_alone": 5.74, "with_it": 5.64}, "wavenumbers_cm-1": "30 50 56 220 325 2106", "to_the_nearest_spectators_Å": ["H2–Cl(l) 2.38", "I1–Cl(l) 3.36", "I1–Cl(l) 3.66"], "structure_Å": "I1 0.00 0.00 2.86; H2 0.27 -1.62 2.83; Cl(l) -0.05 -3.85 2.09; Cl(l) -0.25 3.25 2.06; Cl(l) 3.54 -0.51 2.06"}, "doubts": ["Some of these results are doubtful; see the notes after them."], "notes_on_the_results": {"doubts": ["In rev-vdW-DF2 4 of 5 starts of HI* on the clean face didn't stay as they were. The lowest of those became H* + I*, 1.79 eV below the given state, which may be short-lived."]}, "run_times": ["a search for a fragment's layers with the learned potential PET-MAD (102 atoms): 2,910 s on 16 vCPUs (AMD EPYC).", "anneals by molecular dynamics, and relaxations with a learned potential, and not DFT (90 atoms): 103 s on one shared H100.", "relaxations with a learned potential, and not DFT, 2 runs (90 to 92 atoms): 1 to 3 s each on one shared H100.", "rev-vdW-DF2 relaxation of a slab in our DFT code, 7 runs (90 to 92 atoms): 86 to 162 s each on 16 vCPUs (AMD EPYC, Intel Xeon).", "rev-vdW-DF2 single point on a slab in our DFT code, with a search for lower electronic states, 3 runs (90 to 92 atoms): 26 to 297 s each on 16 vCPUs (AMD EPYC).", "a search for a fragment's poses with the learned potential PET-MAD (86 atoms): 104 s on 16 vCPUs (AMD EPYC).", "a search for a fragment's poses among spectators with the learned potential PET-MAD (92 atoms): 313 s on 16 vCPUs (AMD EPYC).", "r²SCAN+rVV10 single point on a slab in our DFT code, with a search for lower electronic states, 2 runs (90 to 92 atoms): 116 to 334 s each on 16 vCPUs (AMD EPYC, Intel Xeon).", "optB88-vdW single point on a slab in our DFT code, with a search for lower electronic states, 2 runs (90 to 92 atoms): 45 to 46 s each on 16 vCPUs (AMD EPYC).", "RPBE single point on a slab in our DFT code, with a search for lower electronic states, 2 runs (90 to 92 atoms): 34 to 36 s each on 16 vCPUs (AMD EPYC).", "rev-vdW-DF2 force constants of an adsorbate by finite differences in our DFT code (92 atoms): 136 s on 16 vCPUs (AMD EPYC)."]}